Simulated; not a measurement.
{"formula": "Ba2ZnS3", "space_group": "Pnma", "property": "surface energy and band edges", "of": {"face": "(1 0 1)", "termination": "half a plane of Zn, with 2 S at 0.72 Å beneath it as cut"}, "method": {"name": "r²SCAN+rVV10 on a slab, with HSE06 for the band edges that are marked so", "program": "dft", "known_error": "In our tests on ten faces, ionisation energies were on average 0.4 eV off in HSE06 and 0.8 in r²SCAN, and up to 1.1 and 1.7 too low (MgO), and seven faces' affinities 0.3 and 0.4 eV off on average, and up to 0.9 and 1.2; the surface energy is untested."}, "notes": ["The band edges are the crystal's own, and leave out the face's states in the gap.", "The cut leaves half of one plane on each side, and a face that ends in a whole plane can have very different values.", "The cut breaks 12.3 Ba–S (3.14 to 3.28 Å) and 2.5 Zn–S (2.33 Å) bonds per nm², for the two new faces together.", "The slab is bare and stoichiometric. A learned potential (PET-OMat) chose its cut and starting positions, from which r²SCAN+rVV10 relaxed it, with its middle held. A reconstruction may have been missed.", "The remaining notes are on the crystal's structure and ground state.", "The gap in r²SCAN+rVV10 is typically 20 to 30% too narrow, by our tests."], "structure": {"cell": {"a": 8.78, "b": 4.242, "c": 16.987}, "sites": [["Ba", "4c", 0.0808, 0.25, 0.2124], ["Ba", "4c", 0.2481, 0.25, 0.9553], ["Zn", "4c", 0.1358, 0.25, 0.6348], ["S", "4c", 0.1813, 0.25, 0.771], ["S", "4c", 0.3714, 0.25, 0.5714], ["S", "4c", 0.491, 0.25, 0.102]], "relaxed_in": "r²SCAN+rVV10", "starting_structure": "a calculated one from the Materials Project", "slab": {"atoms": 72, "thickness_A": 23.4, "surface_cell": {"a": 4.24, "b": 19.12, "gamma": 90.0}}}, "values": {"surface_energy_J_per_m2": 0.75, "ionisation_energy_eV": 5.42, "electron_affinity_eV": 3.05, "ionisation_energy_hse06_eV": 5.76, "electron_affinity_hse06_eV": 2.76, "gap_at_face_eV": 2.03, "filled_surface_states_above_valence_top_eV": 0.34, "tensile_surface_stress_averaged_over_directions_N_per_m": 0.7, "outer_atoms_move_out_from_slab_middle_A": {"Zn": -0.51}}, "ground_state": {"method": "r²SCAN+rVV10", "program": "dft", "energy_above_hull_meV_per_atom": 0, "magnetic_order": "none"}, "notes_on_the_results": {"notes": ["Another cut of this face gives 0.69 J/m²."]}, "run_times": {"this_property": ["The learned potential PET-OMat, first guess at the structure, which DFT may not use (24 atoms): 11 s on 4 vCPUs (AMD EPYC).", "The learned potential PET-OMat, screening and relaxations of candidate slabs, 4 runs: from 70 s (at most 128 atoms, 1 face) to 7.6 min (at most 128 atoms, 14 faces) on 16 vCPUs (AMD EPYC), summing to 14 min.", "r²SCAN+rVV10 single point, 15 runs: from 9 s (24 atoms, 40 k-points) to 57 s (72 atoms, 10 k-points, cell with vacuum) on 16 vCPUs (AMD EPYC), summing to 7.2 min.", "r²SCAN+rVV10 single point, 4 runs: from 16 s (24 atoms, 30 k-points) to 33 s (48 atoms, 3 k-points, cell with vacuum) on 4 vCPUs (AMD EPYC), summing to 87 s.", "r²SCAN+rVV10 relaxation in a fixed cell, 10 runs (cell with vacuum): from 20 s (24 atoms, 8 k-points, 5 steps) to 55 s (72 atoms, 4 k-points, 6 steps) on 16 vCPUs (AMD EPYC), summing to 6.2 min.", "r²SCAN+rVV10 single point with band energies, 5 runs (cell with vacuum): from 75 s (48 atoms, 15 k-points, bands at 26 k-points) to 2.9 min (72 atoms, 10 k-points, bands at 21 k-points) on 16 vCPUs (AMD EPYC), summing to 11 min.", "r²SCAN+rVV10 single point with band energies, 2 runs (24 atoms, bands at 1 k-point): 12 s (18 k-points) and 17 s (24 k-points) on 4 vCPUs (AMD EPYC).", "HSE06 single point (24 atoms, 24 k-points): 35 s on 32 vCPUs (AMD EPYC).", "HSE06 single point, 5 runs (cell with vacuum): from 40 s (24 atoms, 6 k-points) to 2.2 min (48 atoms, 3 k-points) on 16 vCPUs (AMD EPYC), summing to 6.0 min.", "Together these used 12 vCPU-hours.", "These runs were for 5 cuts of its faces together."]}}